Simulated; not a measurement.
{"property": "core-level binding energies and their shifts (XPS)", "molecule": "AlEt3", "molecule_name": "triethylaluminium", "structure_from": "One conformer of a single free molecule, which r²SCAN+rVV10 in our DFT code relaxed from the learned potential OrbMol's. Some such vapours are largely dimers, and some of these compounds may never have been made.", "series": ["Core levels of compounds of Al, as free molecules, changing the ligands", "Core levels of the compounds MEt3, as free molecules, changing the central atom M"], "definition": "A binding energy is the energy that takes one electron out of that atom's core shell, with the other electrons relaxed and the nuclei held, as in the main line of an X-ray photoelectron spectrum (XPS). It counts from the vacuum level. A shift is this line less the other, so that a positive one is a higher binding energy. Its initial-state part is the change in the depth of the shell's Kohn–Sham level without a hole, and its final-state part is the rest, which is negative where the hole is better screened. Satellites, multiplets and vibrations are left out.", "method": "Plane-wave PAW DFT in VASP 6.6.1, in r²SCAN, HSE06, RPBE and PBEsol, all on that one structure, with a cutoff of 450 eV, real-space projectors, Gaussian smearing of 0.05 eV and a cube 17 Å wide, with the Coulomb kernel cut off. The PAW files are Al_GW, C and H. Each energy is the difference of two self-consistent total energies, with and without the hole (ΔSCF). The hole is spherical and has no spin, and the rest of the core is frozen. The runs have no spin. The electron leaves the molecule. With a hole the bands' fillings are held, with few or no empty bands, so VASP's warnings of too few bands and of their order are expected. The energy is minimised until a step gains under 3 meV, or for at most 40 steps (twice, if those still gain over 30), in PBEsol from the ground state's orbitals, and then in each other functional from the last one's. That aims at the state which grows out of the ground state, though where the hole pulls an empty level down, electrons can drift into it. Charges are Bader's, from critic2, and count the hole's own. They're only a rough guide to a shift, since a hole makes its atom's basin swell, and the border between two atoms of one element moves easily.", "scale": "The calculation gives only differences, so each functional is made to match one measured line of each element, which no shift depends on: Al 2p3/2 at 72.7 eV from the Fermi level in aluminium (as given by Preobrajenski et al., 2021), with HSE06 made to match r²SCAN on AlCl3 gas instead; C 1s at 290.84 eV in CH4 gas (as given by Wang and Chong, 2025). ", "known_errors": "Our lab check was on free molecules. r²SCAN missed 90 measured shifts between two gases or two atoms of one by 0.14 eV on average, or 7% of their mean size (HSE06 by 0.16 eV, RPBE by 0.21 eV and PBEsol by 0.17 eV), and by 0.8 at most, and had the right sign in 86 of the 86 of 0.2 eV or more. That met our own marks. It didn't cover all of this molecule's elements. The scale of Al is set in a metallic crystal, and carries over to other materials less well. On such scales r²SCAN's binding energies of gases were off from measurements by -0.1 to +0.1 eV for Sn, -1.2 to -0.3 eV for Ti, -1.1 to -0.3 eV for Cr, +0.3 to +0.4 eV for Fe and +0.2 to +0.9 eV for Co (at most 0.3%), and no other element was tested. A distance between such a line and another element's has that error too, and shifts between like compounds should be surer. On the molecules by which we chose the PAW files, r²SCAN's shifts differed on average from those of all-electron PySCF, whose whole core relaxes, by 0.15 eV for Al (6%; 6 molecules; 0.09 eV in the final-state part alone) and 0.05 eV for C (1%; 10 molecules; 0.03 eV in the final-state part alone). A line also depends on its structure: bonds 0.02 Å shorter moved one molecule's Hf 4f by 0.22 eV.", "lines": [{"line": "Al 2p3/2", "atom": "Al1", "which_is": "Al bonded to 3 C", "atoms_like_it_with_itself": 1, "bond_lengths_ang": {"C": [1.96, 1.96, 1.96]}, "binding_energy_eV": {"r²SCAN": 78.9, "HSE06": 78.88, "RPBE": 78.85, "PBEsol": 78.88}, "shifts": [{"from": "free AlCl3's Al bonded to 3 Cl", "eV": {"r²SCAN": -3.73, "HSE06": -3.76, "RPBE": -3.54, "PBEsol": -3.53}, "initial-state_part_in_r²SCAN_eV": -3.57, "final-state_part_in_r²SCAN_eV": -0.16}], "in_r²SCAN": {"bader_charge_without_and_with_the_hole_e": [2.22, 2.2]}}, {"line": "C 1s", "atom": "C2", "which_is": "C bonded to 3 H and C", "atoms_like_it_with_itself": 3, "bond_lengths_ang": {"H": [1.09, 1.09, 1.09], "C": [1.53]}, "binding_energy_eV": {"r²SCAN": 290.35, "HSE06": 290.35, "RPBE": 290.3, "PBEsol": 290.37}, "shifts": [{"from": "free CH4's C bonded to 4 H", "eV": {"r²SCAN": -0.49, "HSE06": -0.49, "RPBE": -0.54, "PBEsol": -0.47}, "initial-state_part_in_r²SCAN_eV": 0.18, "final-state_part_in_r²SCAN_eV": -0.67}], "in_r²SCAN": {"bader_charge_without_and_with_the_hole_e": [-0.02, -1.09]}}, {"line": "C 1s", "atom": "C3", "which_is": "C bonded to 2 H, C and Al", "atoms_like_it_with_itself": 3, "bond_lengths_ang": {"H": [1.1, 1.1], "C": [1.53], "Al": [1.96]}, "binding_energy_eV": {"r²SCAN": 289.36, "HSE06": 289.39, "RPBE": 289.33, "PBEsol": 289.48}, "shifts": [{"from": "free CH4's C bonded to 4 H", "eV": {"r²SCAN": -1.48, "HSE06": -1.45, "RPBE": -1.51, "PBEsol": -1.36}, "initial-state_part_in_r²SCAN_eV": -0.29, "final-state_part_in_r²SCAN_eV": -1.19}], "in_r²SCAN": {"bader_charge_without_and_with_the_hole_e": [-0.7, -1.33]}}], "agreement_of_the_functionals": {"shifts_whose_sign_they_agree_on": 3, "shifts_whose_sign_they_disagree_on": 0, "their_mean_span": "0.15 eV, or 8% of the shifts' mean size"}, "structure": {"about": "In Å. The atoms with lines are numbered.", "atoms": ["Al1 0.00 0.00 0.00", "C2 0.09 2.72 -1.21", "C3 -0.75 1.79 -0.32", "C -2.39 -0.86 1.55", "C -1.01 -1.31 1.06", "H -2.90 -1.63 2.14", "H -2.33 0.03 2.17", "H -3.05 -0.61 0.71", "H -1.10 -2.23 0.47", "H -0.39 -1.60 1.92", "H 0.24 2.30 -2.20", "H -0.37 3.70 -1.34", "H 1.08 2.89 -0.78", "H -0.93 2.26 0.65", "H -1.76 1.67 -0.75", "C 2.26 -1.89 -0.43", "C 1.76 -0.47 -0.73", "H 2.33 -2.07 0.64", "H 1.58 -2.64 -0.83", "H 3.25 -2.08 -0.86", "H 1.74 -0.30 -1.81", "H 2.49 0.27 -0.36"]}, "run_times": ["the ground state of a molecule in VASP, in PBEsol and then RPBE and then r²SCAN and then HSE06 (22 atoms): 291 s on 16 vCPUs (AMD EPYC).", "a core hole of a molecule in VASP, in PBEsol and then RPBE and then r²SCAN and then HSE06, 3 runs (22 atoms): 179 to 204 s each on 16 vCPUs (AMD EPYC, Intel Xeon)."]}